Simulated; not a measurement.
{"formula": "Eu3Gd(PO4)4", "space_group": "Cm", "property": "band gap", "method": {"name": "HSE06, without phonons or spin–orbit coupling", "program": "dft", "known_error": "We have no test on trivalent europium, whose empty 4f level may set the gap, and in our tests on three chalcogenides of divalent europium, whose gaps start from 4f levels, HSE06 was 1 to 1.5 eV narrower than the measured gap."}, "notes": ["Whether the gap is direct is left open, since the calculated cell is nearly 2 copies of a smaller one, whose bands it folds together.", "HSE06 with spin–orbit coupling isn't set up here for magnets.", "Spin–orbit coupling, which is left out, splits a partly filled f shell, and may change this gap markedly.", "The remaining notes are on the crystal's structure and ground state.", "r²SCAN puts Eu's filled 4f levels too high, which narrows the gap of a compound of divalent Eu or closes it, and its volume can be 5% too small. It also binds trivalent Eu too weakly, by about 0.6 eV for each Eu atom beyond its usual error, in our test against measurement.", "r²SCAN can choose the wrong magnetic order, or give one to a crystal that really has none."], "caution": "The crystal's structure or ground state is in some doubt; see the notes after the results.", "structure": {"cell": {"a": 9.32, "b": 7.027, "c": 9.319, "beta": 97.85}, "sites": [["Eu", "2a", 0, 0, 0], ["Eu", "2a", 0.1244, 0, 0.6264], ["Eu", "2a", 0.4985, 0, 0.5019], ["Gd", "2a", 0.6262, 0, 0.1275], ["P", "2a", 0.2513, 0, 0.2512], ["P", "2a", 0.3765, 0, 0.8781], ["P", "2a", 0.7497, 0, 0.7531], ["P", "2a", 0.8749, 0, 0.3767], ["O", "2a", 0.2128, 0, 0.8871], ["O", "2a", 0.2437, 0, 0.416], ["O", "2a", 0.3854, 0, 0.7143], ["O", "2a", 0.4162, 0, 0.2444], ["O", "2a", 0.7112, 0, 0.3854], ["O", "2a", 0.7427, 0, 0.9179], ["O", "2a", 0.8838, 0, 0.2131], ["O", "2a", 0.9143, 0, 0.7453], ["O", "4b", 0.1742, 0.1734, 0.1748], ["O", "4b", 0.173, 0.3271, 0.6758], ["O", "4b", 0.4537, 0.3283, 0.4555], ["O", "4b", 0.4551, 0.172, 0.9565]], "relaxed_in": "r²SCAN", "starting_structure": "a guess, made by putting other elements into another crystal's structure, and relaxing or resizing it with learned potentials"}, "values": {"band_gap_eV": 3.27, "gap_type": null, "least_direct_gap_eV": null, "band_gap_with_spin_orbit_eV": null}, "ground_state": {"method": "r²SCAN", "program": "dft", "energy_above_hull_meV_per_atom": 3, "band_gap_eV": 0.58, "magnetic_order": "ferromagnetic", "kind_of_order_is_decided_in_this_method": false}, "notes_on_the_results": {"notes": ["The remaining notes are on the crystal's structure and ground state.", "Its Eu has a moment of about 6 μB, which marks it as trivalent, or nearly so. The real trivalent ion has no moment in its ground state, since its orbital moment, which is left out here, cancels its spin. r²SCAN also puts its one empty majority-spin 4f level at or just above the Fermi level, which closes any real gap or makes it far too narrow.", "The magnetic order is undecided, since the lowest states are too close to rank with confidence."]}, "run_times": {"this_property": ["HSE06 single point with band energies (24 atoms, 30 k-points, bands at 7 k-points, spin-polarised): 1.7 min on 16 vCPUs (Intel Xeon)."]}}